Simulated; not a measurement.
{"formula": "Zn3GaAlSe6", "space_group": "R3", "property": "infrared spectrum", "method": {"name": "r²SCAN, from the harmonic vibrations at Γ and the Born charges", "program": "dft", "known_error": "In our tests of r²SCAN on 200 measured infrared and Raman lines of 41 crystals, half of the frequencies were within 1.6% and nine in ten within 7%, soft ones worst, but no intensity was compared with a measurement."}, "notes": ["By symmetry, the optical modes are 10A + 10E, seen in both Raman and infrared spectra.", "Only a few kinds of bond are examined in naming a mode's motion, so it may also stretch others.", "The lines are at their harmonic, transverse frequencies. Stability away from Γ wasn't calculated. Intensities are areas, averaged over directions and for a mole of the formula as it's written. A relative one has the largest as 100. Brackets give the direction of the field that is absorbed. Only the main shares of the kinetic energy are given.", "The remaining notes are on the crystal's structure and ground state.", "The gap in r²SCAN is typically 20 to 30% too narrow, by our tests."], "values": {"infrared_active_lines": 20, "strongest_line_cm-1": 347, "its_intensity_km_per_mol": 572, "total_intensity_km_per_mol": 2387, "highest_polar_longitudinal_frequency_cm-1": 363, "lines": [{"frequency_cm-1": 57, "symmetry": "E (⊥ c)", "relative_intensity": 0, "raman_active": true, "kinetic_energy": "Se 57%, Zn 27%"}, {"frequency_cm-1": 73, "symmetry": "E (⊥ c)", "relative_intensity": 3, "raman_active": true, "kinetic_energy": "Se 50%, Zn 48%"}, {"frequency_cm-1": 76, "symmetry": "A (∥ c)", "relative_intensity": 2, "raman_active": true, "kinetic_energy": "Se 63%, Zn 19%, Ga 18%"}, {"frequency_cm-1": 89, "symmetry": "A (∥ c)", "relative_intensity": 0, "raman_active": true, "kinetic_energy": "Se 60%, Zn 25%"}, {"frequency_cm-1": 93, "symmetry": "E (⊥ c)", "relative_intensity": 1, "raman_active": true, "kinetic_energy": "Zn 68%, Se 31%"}, {"frequency_cm-1": 118, "symmetry": "E (⊥ c)", "relative_intensity": 3, "raman_active": true, "kinetic_energy": "Se 70%, Ga 20%"}, {"frequency_cm-1": 125, "symmetry": "A (∥ c)", "relative_intensity": 2, "raman_active": true, "kinetic_energy": "Se 77%, Zn 20%"}, {"frequency_cm-1": 164, "symmetry": "A (∥ c)", "relative_intensity": 9, "raman_active": true, "kinetic_energy": "Zn 61%, Se 35%", "motion": "stretches Zn–Se"}, {"frequency_cm-1": 174, "symmetry": "E (⊥ c)", "relative_intensity": 22, "raman_active": true, "kinetic_energy": "Se 80%, Zn 19%", "motion": "stretches Zn–Se"}, {"frequency_cm-1": 180, "symmetry": "A (∥ c)", "relative_intensity": 25, "raman_active": true, "kinetic_energy": "Zn 63%, Se 33%", "motion": "stretches Zn–Se"}, {"frequency_cm-1": 187, "symmetry": "E (⊥ c)", "relative_intensity": 36, "raman_active": true, "kinetic_energy": "Se 72%, Zn 26%", "motion": "stretches Zn–Se"}, {"frequency_cm-1": 198, "symmetry": "A (∥ c)", "relative_intensity": 13, "raman_active": true, "kinetic_energy": "Se 87%"}, {"frequency_cm-1": 202, "symmetry": "E (⊥ c)", "relative_intensity": 12, "raman_active": true, "kinetic_energy": "Se 65%, Zn 35%", "motion": "stretches Zn–Se"}, {"frequency_cm-1": 208, "symmetry": "A (∥ c)", "relative_intensity": 0, "raman_active": true, "kinetic_energy": "Se 97%"}, {"frequency_cm-1": 231, "symmetry": "A (∥ c)", "relative_intensity": 34, "raman_active": true, "kinetic_energy": "Ga 49%, Se 37%"}, {"frequency_cm-1": 238, "symmetry": "A (∥ c)", "relative_intensity": 4, "raman_active": true, "kinetic_energy": "Zn 58%, Se 35%", "motion": "stretches Zn–Se"}, {"frequency_cm-1": 241, "symmetry": "E (⊥ c)", "relative_intensity": 19, "raman_active": true, "kinetic_energy": "Se 50%, Ga 42%"}, {"frequency_cm-1": 248, "symmetry": "E (⊥ c)", "relative_intensity": 73, "raman_active": true, "kinetic_energy": "Se 47%, Zn 39%", "motion": "stretches Zn–Se"}, {"frequency_cm-1": 342, "symmetry": "A (∥ c)", "relative_intensity": 58, "raman_active": true, "kinetic_energy": "Al 84%", "motion": "stretches Al–Se"}, {"frequency_cm-1": 347, "symmetry": "E (⊥ c)", "relative_intensity": 100, "raman_active": true, "kinetic_energy": "Al 82%, Se 16%", "motion": "stretches Al–Se"}]}, "structure": {"cell": {"a": 6.867, "c": 19.354}, "sites": [["Zn", "9b", 0.0057, 0.3154, 0], ["Ga", "3a", 0, 0, 0.1647], ["Al", "3a", 0, 0, 0.5006], ["Se", "3a", 0, 0, 0.2907], ["Se", "3a", 0, 0, 0.6261], ["Se", "3a", 0, 0, 0.9478], ["Se", "9b", 0.0005, 0.3363, 0.127]], "relaxed_in": "r²SCAN", "starting_structure": "a calculated one, made by putting other elements into a structure from the Materials Project or the Crystallography Open Database and relaxing it with the learned potential PET-OMat"}, "ground_state": {"method": "r²SCAN", "program": "dft", "energy_above_hull_meV_per_atom": 22, "magnetic_order": "none"}, "notes_on_the_results": {"notes": ["The Born charges, as means over directions and each element's atoms, are 2.00 for Zn, 2.60 for Ga, 2.53 for Al and −1.86 for Se. A line's dipole needn't follow from the mean Born charges, since their principal values run from −2.35 to −0.90 for Se."]}, "run_times": {"this_property": ["r²SCAN DFPT Γ-point phonons, permittivity and Born charges with their ground state (11 atoms, 4×4×4 k-mesh, further k-points of its own for the field's response): 84 s on 16 vCPUs (AMD EPYC)."]}}